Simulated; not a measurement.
{"formula": "La4Rh2Pd", "space_group": "I-42d", "property": "orbital make-up of the electronic states", "method": {"name": "r²SCAN, with Löwdin's projections of the states", "program": "our DFT code", "known_error": "In our tests on 61 crystals, our DFT code and VASP agreed within 0.05 eV on a centre and 1 point on a share nine times in ten, but another choice of orbitals often changes a share by 10 to 60% of itself, and typically moves a centre by 0.1 eV, or by 0.3 for an early metal's d and 0.7 for a metal's p."}, "notes": ["Our DFT code projects the states on free atoms' orbitals, made orthogonal by Löwdin's method, and our own script averages over energy, so counts and shares are approximate.", "A shell's centre is the mean energy of the middle 80% of its filled states, over all its element's atoms, and its marks are the means around their 10% and 90% points. Its count includes its share of the bonds, so a formally empty shell has one too.", "Energies are from the Fermi level, and states are counted down to −12 eV, or −17 for La 5d. A shell may have gaps between its marks, so its centre is a mean and needn't be a level. Weight in a distant band can pull a mark far out, and the centre too.", "Densities of states are of both spins, and are converged to about 5%, except beside narrow peaks and in dips. Those at the Fermi level are averaged over about 0.1 eV, so beside a steep edge they take in its tail.", "The rest of the states lies in shells that aren't named, such as most elements' outer s, or in no orbital, as between the atoms. Most metals' empty p shells aren't projected on, so their neighbours' counts and shares take in part of that weight.", "The d shell of La is wide enough to take in part of the neighbours' states, so its weight in the filled states and at the Fermi level can be too high.", "The f shell of La is empty in the free atom, so its count is mixed in from other states, and its weight in the filled states and at the Fermi level depends much on the projection."], "structure": {"cell": {"a": 9.144, "c": 8.906}, "sites": [["La", "16e", 0.0553, 0.193, 0.3273], ["Rh", "8d", 0.3686, 0.25, 0.125], ["Pd", "4a", 0, 0, 0]], "relaxed_in": "r²SCAN", "starting_structure": "a calculated one from the Alexandria database"}, "values": {"filled_shells": {"La 5d": {"electrons_per_atom": 2.1, "centre_eV": -2.11, "lower_mark_eV": -3.6, "upper_mark_eV": -0.4}, "La 4f": {"electrons_per_atom": 0.2, "centre_eV": -2.11, "lower_mark_eV": -3.4, "upper_mark_eV": -0.4}, "Rh 4d": {"electrons_per_atom": 8.3, "centre_eV": -2.51, "lower_mark_eV": -3.2, "upper_mark_eV": -1.9}, "Pd 4d": {"electrons_per_atom": 9.2, "centre_eV": -3.55, "lower_mark_eV": -3.8, "upper_mark_eV": -2.7}}, "states_at_the_fermi_level_per_eV_per_atom": 0.21, "mean_states_per_eV_per_atom_in_ranges_from_the_fermi_level": {"−1.5 to 0 eV": 0.44, "−0.3 to 0 eV": 0.48, "0 to 0.3 eV": 0.68, "0 to 1.5 eV": 1.14}, "shares_at_the_fermi_level_percent": {"La 5d": 61, "Rh 4d": 8, "La 4f": 7, "Pd 4d": 2, "the rest": 22}, "states_at_the_fermi_level_per_eV_per_atom_of_its_element": {"La 5d": 0.22, "La 4f": 0.026, "Rh 4d": 0.059, "Pd 4d": 0.032}}, "ground_state": {"method": "r²SCAN", "program": "our DFT code", "energy_above_hull_meV_per_atom": 0, "magnetic_order": "none"}, "notes_on_the_results": {"notes": ["Within 1.5 eV of the Fermi level the density of states, per eV and atom and averaged over about 0.1 eV, is highest (1.60) at +1.40 eV. Within 1.5 eV of the Fermi level it is lowest (0.065) at −1.20 eV."]}, "run_times": {"this_property": ["Our DFT code, r²SCAN single point with density of states (14 atoms, 6×6×6 k-mesh, 11×11×11 k-mesh for the density of states): 99 s on 16 vCPUs (AMD EPYC)."]}}